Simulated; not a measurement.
{"formula": "Hf5FeSn3", "space_group": "P6_3/mcm", "property": "relaxed structure and formation energy", "method": {"name": "r²SCAN", "program": "dft", "known_error": "On magnetic metals in our tests, it missed measured formation enthalpies by 0.08 eV per atom and volumes by 2% on average. Its competing phases and elements may have used any of our builds. Put on one zero, their energies agreed within 0.13 meV per atom in nine of ten, but about one magnetic run in fifty ended in another state."}, "notes": ["A learned potential took the relaxation's first steps, and DFT finished it. No distortion of lower symmetry was looked for, except any that an order of spins or orbitals brings, so the crystal may be unstable against one.", "The values with spin–orbit coupling rest on a further run, with no atom moved and the spins started along c. All the others leave it out.", "The hull is built from a list of measured and predicted phases of these elements, in the same method. Most of those were relaxed by a learned potential and then loosely by DFT, which in a few left the potential's cell as it was.", "In our tests the cohesive energies of 22 transition metals missed by 0.4 eV per atom on average, and a compound carries its elements' errors in proportion.", "The states at the Fermi level are averaged over about 0.1 eV.", "A label such as Hf1 counts that element's sites, in the structure's order.", "Our list of phases has no other structure of this formula, so none was compared.", "r²SCAN puts the magnetic metals Cr, Fe and Co too low in energy beside many of their compounds, so one that has been made can seem unstable, most of all where that element is among its competing phases. In our tests, the formation energies of CoSb, Co₂P, Zr₂Co, HfCo₂, FeGe, FeSi and Cr₃Si lay about 0.1 to 0.2 eV per atom above measured ones, but those of Pt's alloys with Cr or Fe (CrPt₃, FePt, FePt₃ and Fe₃Pt) lay about as far below. r²SCAN puts grey tin, the reference for Sn, about 0.1 eV per atom too far below white tin, the metal (against the real difference in Mehl et al., arXiv:2010.07168). So a metal's formation energy can be about 0.1 eV too high for each Sn atom, as our fit to measured intermetallics also finds, with a wide scatter. That changes its energy above the hull only where elemental Sn is a competing phase.", "r²SCAN can give a metal moments that are too large, or that the real one lacks, and can choose the wrong order."], "values": {"formation_energy_eV_per_atom": -0.37, "energy_above_hull_meV_per_atom": 34, "cohesive_energy_eV_per_atom": 5.51, "band_gap_eV": 0.0, "states_at_fermi_level_per_eV_per_atom": 0.57, "unenhanced_sommerfeld_coefficient_mJ_per_K2_per_mol_of_atoms": 1.34, "density_g_per_cm3": 11.78, "volume_Å3_per_atom": 20.44, "magnetic_order": "ferromagnetic", "kind_of_order_is_decided_in_this_method": true, "net_moment_μB_per_formula_unit": 1.24, "formation_energy_with_spin_orbit_eV_per_atom": -0.373, "band_gap_with_spin_orbit_eV": 0.0, "states_at_fermi_level_with_spin_orbit_per_eV_per_atom": 0.61, "dimensions_of_bonding": 3, "is_polar": false, "nearest_neighbours_Å": {"Hf–Fe": 2.63, "Hf–Hf": 2.89, "Hf–Sn": 2.94}, "neighbours": {"Hf1": "8 Hf (2 at 2.89 and 6 at 3.54 Å) and 6 Sn at 3.02 Å", "Hf2": "2 Fe at 2.63 Å (67° apart), 5 Sn (2 at 2.94, 1 at 3.03 and 2 at 3.11 Å) and 8 Hf (4 at 3.54 and 4 at 3.63 Å)", "Fe": "6 Hf at 2.63 Å and 2 Fe at 2.89 Å", "Sn": "9 Hf at 2.94 to 3.11 Å and 2 Sn at 3.45 Å"}, "shortest_distances_of_other_pairs_Å": {"Fe–Sn": 3.64}, "lowest_mixture_of_other_formulas": [{"formula": "Hf5Sn3", "space_group": "P6_3/mcm", "share_of_atoms": 0.533, "formation_energy_eV_per_atom": -0.433, "structure_is_from": "the Materials Project"}, {"formula": "Hf5Sn4", "space_group": "P6_3/mcm", "share_of_atoms": 0.3, "formation_energy_eV_per_atom": -0.436, "structure_is_from": "the Materials Project"}, {"formula": "HfFe2", "space_group": "Fd-3m", "share_of_atoms": 0.167, "formation_energy_eV_per_atom": -0.256, "structure_is_from": "the Materials Project"}], "energy_above_that_mixture_meV_per_atom": 34}, "structure": {"cell": {"a": 8.571, "c": 5.783}, "sites": [["Hf", "4d", "1/3", "2/3", 0], ["Hf", "6g", 0.2568, 0, 0.25], ["Fe", "2b", 0, 0, 0], ["Sn", "6g", 0.6101, 0, 0.25]], "relaxed_in": "r²SCAN", "before_relaxation": {"source": "a calculated one from the Open Quantum Materials Database", "space_group": "P6_3/mcm", "cell": {"a": 8.615, "c": 5.771}, "sites": [["Hf", "4d", "1/3", "2/3", 0], ["Hf", "6g", 0.2415, 0, 0.25], ["Fe", "2b", 0, 0, 0], ["Sn", "6g", 0.5989, 0, 0.25]]}}, "notes_on_the_results": {"notes": ["The formation energy is relative to hcp Hf, ferromagnetic bcc Fe and grey Sn."]}, "run_times": {"relaxation_and_ground_state": ["The learned potential PET-OMat, first guess at the structure, which DFT may not use (18 atoms): 7 s on 4 vCPUs (Intel Xeon).", "r²SCAN single point, 4 runs (18 atoms): from 28 s (96 k-points, light settings) to 64 s (96 k-points, spin-polarised, light settings) on 4 vCPUs (Intel Xeon), summing to 3.5 min.", "r²SCAN single point, 12 runs: from 16 s (18 atoms, 96 k-points, spin-polarised, light settings) to 1.9 min (36 atoms, 162 k-points, spin-polarised) on 16 vCPUs, summing to 12 min.", "r²SCAN relaxation, 3 runs: from 29 s (18 atoms, 175 k-points, 5 steps) to 3.9 min (36 atoms, 162 k-points, spin-polarised, 4 steps) on 16 vCPUs (Intel Xeon), summing to 5.8 min.", "r²SCAN single point with band energies (18 atoms, 324 k-points, bands at 78 k-points, spin-polarised): 75 s on 16 vCPUs (Intel Xeon).", "r²SCAN single point with density of states (18 atoms, 80 k-points, 640-point k-mesh for the density of states, spin-polarised): 49 s on 16 vCPUs (Intel Xeon).", "r²SCAN+SOC single point with density of states (18 atoms, 80 k-points, 640-point k-mesh for the density of states): 2.6 min on 16 vCPUs (Intel Xeon).", "Together these used 6.3 vCPU-hours."]}}